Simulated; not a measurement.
{"formula": "NiIn2", "space_group": "Fddd", "property": "plasma frequency and Fermi velocity", "method": {"name": "r²SCAN", "program": "The DFT code and BoltzTraP2 26.3.1", "known_error": "In our tests on 28 metals, its plasma frequencies missed the measured ones by 13% in the median and were mostly too high, most of all in the magnets Fe and FeSn, at 1.7 and 2.6 times the measured."}, "notes": ["BoltzTraP2 interpolated the bands from 1144 irreducible k-points. The sums over the Fermi surface are at 300 K, without spin–orbit coupling. The plasma frequency is Drude's, unscreened. All electrons are taken to have one mean free path λ, which isn't calculated. Correlations that make electrons heavier are left out."], "structure": {"origin_choice": 2, "cell": {"a": 5.269, "b": 9.499, "c": 17.516}, "sites": [["Ni", "16g", 0.125, 0.125, 0.253], ["In", "16f", 0.125, 0.2844, 0.125], ["In", "16g", 0.125, 0.125, 0.5386]], "relaxed_in": "r²SCAN", "starting_structure": "a calculated one from the Alexandria database"}, "values": {"plasma_frequency_eV": 5.0, "rms_fermi_velocity_1e5_m_per_s": 7.09, "resistivity_times_mean_free_path_1e-16_ohm_m2": 15.4, "lowest_plasma_frequency_eV": 4.49, "highest_plasma_frequency_eV": 5.64, "resistivity_times_mean_free_path_along_best_axis_1e-16_ohm_m2": 13.2, "resistivity_times_mean_free_path_along_worst_axis_1e-16_ohm_m2": 20.1}, "ground_state": {"method": "r²SCAN", "program": "dft", "energy_above_hull_meV_per_atom": 35, "magnetic_order": "none"}, "notes_on_the_results": {"notes": ["The plasma frequency is 5.64 eV along a, 4.80 along b and 4.49 along c, with a root mean square of 5.00. On their own k-mesh, these sums have 0.35 states per eV and atom at the Fermi level.", "The resistivity times λ is 13.2 × 10⁻¹⁶ Ω m² along a, 14.3 along b and 20.1 along c, with a harmonic mean of 15.4.", "The remaining notes are on the crystal's structure and ground state.", "Another structure of this formula, one built by analogy with a form of PtIn₂, in space group Fm-3m, lies 24 meV per atom below the crystal."]}, "run_times": {"this_property": ["r²SCAN single point with band energies, 7 runs (12 atoms, 240 k-points): from 13 s (bands at 70 k-points) to 69 s (bands at 1,144 k-points) on 16 vCPUs, summing to 4.0 min.", "BoltzTraP2, band interpolation and Boltzmann transport, 4 runs (12 atoms): from 8 s (7 bands, 70 irreducible k-points) to 15 s (8 bands, 433 irreducible k-points) on 4 vCPUs (Intel Xeon), summing to 46 s.", "Together these used 67 vCPU-minutes."]}}